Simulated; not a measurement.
{"formula": "Ti2Ge", "space_group": "P-62m", "property": "optical response and colour of a metal", "method": {"name": "r²SCAN", "program": "dft", "known_error": "In our tests on 21 metals, its reflectance near 633 nm missed the measured one by 4 percentage points in the median, but by 19 to 28 in copper, TiN and AuAl₂, and in an earlier test by 38 in VN."}, "notes": ["The spectrum is that of independent particles, without local fields or spin–orbit coupling. The free electrons' damping isn't calculated, but taken as 0.1 eV. The transitions between bands are smeared by 0.1 eV, and their lifetimes, which would smooth peaks and dips, are left out.", "A reflectance is a flat surface's at normal incidence, and the colour is that of its mirror reflection in daylight. They and ε are means over polarisations. The film is free-standing and has that mean ε, and the sunlight is AM1.5G. The sphere is far smaller than the wavelength, and a value for a range is a mean over photon energy. The dip is the lowest clear local minimum from 390 to 750 nm, and its place is only rough.", "The lowest plasmon is taken as the first energy at which ε₁ rises through zero with an ε₂ under 2, or under 5 if that zero is sharp. The strongest peak of energy loss can lie far higher. Over 8 eV ε₁ often grazes zero, so the plasmon can be many eV wide, and another zero could have counted. Its energy hasn't been tested against measurement."], "values": {"unscreened_plasma_energy_of_free_electrons_eV": 2.65, "least_unscreened_plasma_energy_over_polarisations_eV": 1.64, "polarisation_of_plasmon_and_onset": "along c", "lowest_plasmon_eV": 18.17, "interband_onset_eV": null, "reflectance_percent": {"450 nm": 45, "550 nm": 43, "633 nm": 57, "650 nm": 59}, "permittivity_at_633_nm": {"ε1": -4.7, "ε2": 16}, "dip_in_reflectance": {"wavelength_nm": 490, "reflectance_percent": 41}, "interband_ε2": {"0.5 eV": 44, "0.75 eV": 26, "1 eV": 33, "1.25 eV": 40, "1.5 eV": 34, "2 eV": 15, "3 eV": 19, "5 eV": 11}, "plasmonic_quality_−ε1/ε2_at_633_nm": 0.3, "colour_CIELAB": {"L*": 73, "a*": 10, "b*": 1, "C*": 10}, "sunlight_absorbed_by_an_opaque_piece_percent": 45, "daylight_through_a_10_nm_film_percent": 34, "width_of_hyperbolic_range_eV": 0.0, "absorption_of_a_small_sphere_in_water_um2_per_um3": {"400 to 700 nm": 14, "700 to 1350 nm": 4.0}, "mean_interband_ε2_from_800_to_2500_nm": 34}, "structure": {"cell": {"a": 6.928, "c": 3.517}, "sites": [["Ti", "3f", 0.4032, 0, 0], ["Ti", "3g", 0.7411, 0, 0.5], ["Ge", "1a", 0, 0, 0], ["Ge", "2d", "1/3", "2/3", 0.5]], "relaxed_in": "r²SCAN", "starting_structure": "a calculated one from the Alexandria database"}, "ground_state": {"method": "r²SCAN", "program": "dft", "energy_above_hull_meV_per_atom": 0, "magnetic_order": "none"}, "notes_on_the_results": {"notes": ["The free electrons' plasma energy is 2.65 eV (1.6 across c and 4.0 along c). The plasmon is given for light polarised along c, where the crystal conducts best. That polarisation's ε₁ first rises through zero at 0.75 eV, but with an ε₂ of 23 that is too damped to count as a plasmon. The lowest zero that is sharp, or has little loss, is the plasmon at 18.17 eV.", "Up to 8 eV, the mean ε₂ of the transitions between bands has local peaks of 41 at 1.2 eV, 19 at 3.0 eV, 12 at 5.2 eV and 8.3 at 6.9 eV. For light polarised along c, the ε₂ of the transitions between bands is already over 1 at 0.3 eV, the lowest energy that is looked at, so no onset is given. A clear window, in which it stays under 1 just above the plasmon, is looked for only where the plasmon lies under 5 eV.", "At 633 nm, depending on the polarisation, it reflects 59% across c and 53% along c, a contrast of 6 points.", "Between 0.5 and 5 eV, a small sphere of it in water absorbs with its most prominent peak at 3.85 eV, where its cross-section for each volume is 51 μm² per μm³ and ε is −1.9 + 7.1i for the polarisation that absorbs most. The sphere's plasmon needs ε₁ near −3.5 and a small ε₂.", "From 3.08 eV to 3.39 eV, ε₁ is negative for one polarisation and positive for another, and that is the widest of several such stretches. But to count as hyperbolic it has to be larger in size than ε₂ in both, and no such range is 0.05 eV wide. Within that stretch it comes nearest at 3.29 eV, where ε is −4.2 + 17i across c and 4.2 + 18i along c."]}, "run_times": {"this_property": ["r²SCAN single point with independent-particle optics (9 atoms, 588 k-points, 75 empty bands): 23 min on 4 vCPUs (AMD EPYC)."]}}